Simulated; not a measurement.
{"material": "amorphous Nb₀.₉Al₀.₁O₂.₄ on 4H-SiC", "family": "amorphous insulators on GaN and silicon carbide", "design": {"channel": "4H-SiC", "host": "Nb", "guest": "Al", "share": 0.1, "nitrogen": 0}, "what": "one periodic stack of amorphous Nb₀.₉Al₀.₁O₂.₄ and 4H-SiC(0001), with two interfaces", "formula": "Al3Nb25C120H24O79Si120", "method": "Quenched from the melt with the learned potential PET-MAD, and partly relaxed in r²SCAN with the channel's inner planes held. The barriers use this stack's line-up, HSE06 edges for the channel, and dielectric-dependent PBE0 edges for the vibrating glass. The channel is two mirrored halves, whose backs are capped with hydrogen and face each other across a gap.", "check_against_measurements": {"summary": "Barriers for holes were compared with 18 photoemission values from three groups, mostly of simple oxides on GaN. A change of insulator within one group's values was 0.63 eV off, against 1.03 eV for predicting no change, but among the metal oxides alone it was hardly better than predicting no change. Barriers for electrons failed the same check (1.6 eV off, no better than no change), and oxynitrides, the interface's own dipole and the other properties are unchecked.", "properties": {"barrier for holes": {"bar": "missed, with an error in a change of 0.63 eV, where 0.5 was allowed and predicting no change gives 1.03", "least_change_taken_as_resolved": "0.65 eV"}}, "failed": {"barrier for electrons": "an error in a change of 1.63 eV, against a bar of 0.50 and 1.60 for predicting no change"}}, "known_limit": "Against 12 measured cases on GaN and SiC, ten of this method's conduction edges were within about 0.8 eV, as often high as low. MgO's was about 3 eV too low, and that of an oxide of Al and Ti 1.5 eV too high. So a change in the barrier for electrons between insulators was no better than predicting none.", "caveats": ["By our own rule, a cell is partly crystallised if its cations' strongest Bragg peak is over half a perfect crystal's. Glassy ones have 0.15 to 0.4 of it, and some lie between.", "The hybrid's gaps of these glasses can miss those of real films by about 2 eV either way. Silica's is 9.9 eV against a measured 8.9 (Afanas'ev and Stesmans, 2000), and MgO's barriers on GaN are 2.3 eV for holes and 0.1 for electrons, against a measured 1.2 and 2.8 (Supardan and colleagues, 2019)."], "quench_ps": 13.8, "partly_crystallised": false, "strongest_bragg_peak_of_the_cations": 0.24, "barriers_ev": {"electrons": -0.163, "holes": 2.381}, "r2scan_gap_at_one_k_point_ev": 1.293, "largest_force_left_ev_angstrom": 0.549, "structure_from_learned_potential": {"lattice_angstrom": [[9.228, 5.328, 0.0], [-9.228, 5.328, 0.0], [0.0, 0.0, 50.294]], "sites_fractional": [["Si", 0.0012, 0.5032, 0.5446], ["Si", 0.1677, 0.834, 0.5447], ["Si", 1.0, 0.0021, 0.5461], ["Si", 0.1656, 0.3339, 0.5448], ["Si", 0.3298, 0.6645, 0.5453], ["Si", 0.3335, 0.1686, 0.5444], ["Si", 0.4997, 0.5002, 0.5441], ["Si", 0.6642, 0.8331, 0.5456], ["Si", 0.4992, 0.0064, 0.5461], ["Si", 0.6688, 0.3363, 0.5449], ["Si", 0.8299, 0.6643, 0.5443], ["Si", 0.8382, 0.1703, 0.5471], ["C", 0.1671, 0.6681, 0.5319], ["C", 0.3324, 0.0016, 0.5322], ["C", 0.166, 0.1674, 0.5326], ["C", 0.3324, 0.5, 0.5319], ["C", 0.498, 0.8356, 0.534], ["C", 0.5014, 0.3342, 0.532], ["C", 0.6656, 0.6685, 0.5322], ["C", 0.832, 0.0001, 0.5335], ["C", 0.6698, 0.1689, 0.5335], ["C", 0.8339, 0.5006, 0.5319], ["C", 0.999, 0.834, 0.5335], ["C", 0.0006, 0.3356, 0.5326], ["Si", 0.1669, 0.6667, 0.4948], ["Si", 0.3332, 0.0001, 0.4949], ["Si", 0.1665, 0.1667, 0.495], ["Si", 0.3328, 0.4998, 0.4948], ["Si", 0.4996, 0.8339, 0.4956], ["Si", 0.5002, 0.3333, 0.4948], ["Si", 0.6664, 0.6673, 0.4948], ["Si", 0.8329, 0.0, 0.4955], ["Si", 0.6675, 0.167, 0.4955], ["Si", 0.8333, 0.4997, 0.4947], ["Si", 0.9998, 0.8337, 0.4953], ["Si", 0.9999, 0.3336, 0.4951], ["C", 0.1667, 0.5, 0.4824], ["C", 0.3333, 0.8333, 0.4824], ["C", 0.1667, 1.0, 0.4824], ["C", 0.3333, 0.3333, 0.4824], ["C", 0.5, 0.6667, 0.4824], ["C", 0.5, 0.1667, 0.4824], ["C", 0.6667, 0.5, 0.4824], ["C", 0.8333, 0.8333, 0.4824], ["C", 0.6667, 1.0, 0.4824], ["C", 0.8333, 0.3333, 0.4824], ["C", 0.0, 0.6667, 0.4824], ["C", 0.0, 0.1667, 0.4824], ["Si", 0.1667, 0.5, 0.4448], ["Si", 0.3333, 0.8333, 0.4448], ["Si", 0.1667, 1.0, 0.4448], ["Si", 0.3333, 0.3333, 0.4448], ["Si", 0.5, 0.6667, 0.4448], ["Si", 0.5, 0.1667, 0.4448], ["Si", 0.6667, 0.5, 0.4448], ["Si", 0.8333, 0.8333, 0.4448], ["Si", 0.6667, 1.0, 0.4448], ["Si", 0.8333, 0.3333, 0.4448], ["Si", 0.0, 0.6667, 0.4448], ["Si", 0.0, 0.1667, 0.4448], ["C", 0.1667, 0.6667, 0.4322], ["C", 0.3333, 0.0, 0.4322], ["C", 0.1667, 0.1667, 0.4322], ["C", 0.3333, 0.5, 0.4322], ["C", 0.5, 0.8333, 0.4322], ["C", 0.5, 0.3333, 0.4322], ["C", 0.6667, 0.6667, 0.4322], ["C", 0.8333, 0.0, 0.4322], ["C", 0.6667, 0.1667, 0.4322], ["C", 0.8333, 0.5, 0.4322], ["C", 0.0, 0.8333, 0.4322], ["C", 0.0, 0.3333, 0.4322], ["Si", 0.1667, 0.6667, 0.3947], ["Si", 0.3333, 0.0, 0.3947], ["Si", 0.1667, 0.1667, 0.3947], ["Si", 0.3333, 0.5, 0.3947], ["Si", 0.5, 0.8333, 0.3947], ["Si", 0.5, 0.3333, 0.3947], ["Si", 0.6667, 0.6667, 0.3947], ["Si", 0.8333, 0.0, 0.3947], ["Si", 0.6667, 0.1667, 0.3947], ["Si", 0.8333, 0.5, 0.3947], ["Si", 0.0, 0.8333, 0.3947], ["Si", 0.0, 0.3333, 0.3947], ["C", 1.0, 0.5, 0.3823], ["C", 0.1667, 0.8333, 0.3823], ["C", 0.0, 0.0, 0.3823], ["C", 0.1667, 0.3333, 0.3823], ["C", 0.3333, 0.6667, 0.3823], ["C", 0.3333, 0.1667, 0.3823], ["C", 0.5, 0.5, 0.3823], ["C", 0.6667, 0.8333, 0.3823], ["C", 0.5, 1.0, 0.3823], ["C", 0.6667, 0.3333, 0.3823], ["C", 0.8333, 0.6667, 0.3823], ["C", 0.8333, 0.1667, 0.3823], ["Si", 1.0, 0.5, 0.3446], ["Si", 0.1667, 0.8333, 0.3446], ["Si", 0.0, 0.0, 0.3446], ["Si", 0.1667, 0.3333, 0.3446], ["Si", 0.3333, 0.6667, 0.3446], ["Si", 0.3333, 0.1667, 0.3446], ["Si", 0.5, 0.5, 0.3446], ["Si", 0.6667, 0.8333, 0.3446], ["Si", 0.5, 1.0, 0.3446], ["Si", 0.6667, 0.3333, 0.3446], ["Si", 0.8333, 0.6667, 0.3446], ["Si", 0.8333, 0.1667, 0.3446], ["C", 0.1667, 0.6667, 0.3321], ["C", 0.3333, 0.0, 0.3321], ["C", 0.1667, 0.1667, 0.3321], ["C", 0.3333, 0.5, 0.3321], ["C", 0.5, 0.8333, 0.3321], ["C", 0.5, 0.3333, 0.3321], ["C", 0.6667, 0.6667, 0.3321], ["C", 0.8333, 0.0, 0.3321], ["C", 0.6667, 0.1667, 0.3321], ["C", 0.8333, 0.5, 0.3321], ["C", 0.0, 0.8333, 0.3321], ["C", 0.0, 0.3333, 0.3321], ["H", 0.1667, 0.6667, 0.3108], ["H", 0.3333, 0.0, 0.3108], ["H", 0.1667, 0.1667, 0.3108], ["H", 0.3333, 0.5, 0.3108], ["H", 0.5, 0.8333, 0.3108], ["H", 0.5, 0.3333, 0.3108], ["H", 0.6667, 0.6667, 0.3108], ["H", 0.8333, 0.0, 0.3108], ["H", 0.6667, 0.1667, 0.3108], ["H", 0.8333, 0.5, 0.3108], ["H", 0.0, 0.8333, 0.3108], ["H", 0.0, 0.3333, 0.3108], ["Si", 0.0036, 0.5063, 0.0005], ["Si", 0.1667, 0.8381, 0.9991], ["Si", 0.0036, 0.0032, 0.999], ["Si", 0.1733, 0.3411, 0.0018], ["Si", 0.3384, 0.6711, 0.0002], ["Si", 0.3375, 0.1748, 0.9998], ["Si", 0.5011, 0.5055, 0.0009], ["Si", 0.6674, 0.8359, 0.0002], ["Si", 0.5008, 0.0004, 0.9994], ["Si", 0.6649, 0.3382, 0.9995], ["Si", 0.833, 0.6723, 0.0005], ["Si", 0.8376, 0.1717, 0.9987], ["C", 0.1705, 0.6724, 0.012], ["C", 0.3352, 0.0045, 0.0115], ["C", 0.1683, 0.1701, 0.0122], ["C", 0.3372, 0.5065, 0.014], ["C", 0.5024, 0.8372, 0.0129], ["C", 0.5016, 0.3388, 0.0133], ["C", 0.6675, 0.6705, 0.0133], ["C", 0.8361, 0.0042, 0.0115], ["C", 0.6685, 0.1704, 0.011], ["C", 0.8346, 0.5038, 0.0118], ["C", 0.0012, 0.8367, 0.0127], ["C", 0.0023, 0.3379, 0.0122], ["Si", 0.1674, 0.6679, 0.0498], ["Si", 0.3336, 0.0007, 0.0495], ["Si", 0.1669, 0.1668, 0.0499], ["Si", 0.3343, 0.5013, 0.0507], ["Si", 0.5003, 0.8338, 0.0501], ["Si", 0.5002, 0.3342, 0.0502], ["Si", 0.6667, 0.6673, 0.0503], ["Si", 0.8339, 0.0007, 0.0495], ["Si", 0.6669, 0.1671, 0.0494], ["Si", 0.8333, 0.5006, 0.0498], ["Si", 0.0002, 0.834, 0.0499], ["Si", 0.0, 0.3339, 0.05], ["C", 0.1667, 0.5, 0.0625], ["C", 0.3333, 0.8333, 0.0625], ["C", 0.1667, 1.0, 0.0625], ["C", 0.3333, 0.3333, 0.0625], ["C", 0.5, 0.6667, 0.0625], ["C", 0.5, 0.1667, 0.0625], ["C", 0.6667, 0.5, 0.0625], ["C", 0.8333, 0.8333, 0.0625], ["C", 0.6667, 1.0, 0.0625], ["C", 0.8333, 0.3333, 0.0625], ["C", 0.0, 0.6667, 0.0625], ["C", 0.0, 0.1667, 0.0625], ["Si", 0.1667, 0.5, 0.1001], ["Si", 0.3333, 0.8333, 0.1001], ["Si", 0.1667, 1.0, 0.1001], ["Si", 0.3333, 0.3333, 0.1001], ["Si", 0.5, 0.6667, 0.1001], ["Si", 0.5, 0.1667, 0.1001], ["Si", 0.6667, 0.5, 0.1001], ["Si", 0.8333, 0.8333, 0.1001], ["Si", 0.6667, 1.0, 0.1001], ["Si", 0.8333, 0.3333, 0.1001], ["Si", 0.0, 0.6667, 0.1001], ["Si", 0.0, 0.1667, 0.1001], ["C", 0.1667, 0.6667, 0.1127], ["C", 0.3333, 0.0, 0.1127], ["C", 0.1667, 0.1667, 0.1127], ["C", 0.3333, 0.5, 0.1127], ["C", 0.5, 0.8333, 0.1127], ["C", 0.5, 0.3333, 0.1127], ["C", 0.6667, 0.6667, 0.1127], ["C", 0.8333, 0.0, 0.1127], ["C", 0.6667, 0.1667, 0.1127], ["C", 0.8333, 0.5, 0.1127], ["C", 0.0, 0.8333, 0.1127], ["C", 0.0, 0.3333, 0.1127], ["Si", 0.1667, 0.6667, 0.1502], ["Si", 0.3333, 0.0, 0.1502], ["Si", 0.1667, 0.1667, 0.1502], ["Si", 0.3333, 0.5, 0.1502], ["Si", 0.5, 0.8333, 0.1502], ["Si", 0.5, 0.3333, 0.1502], ["Si", 0.6667, 0.6667, 0.1502], ["Si", 0.8333, 0.0, 0.1502], ["Si", 0.6667, 0.1667, 0.1502], ["Si", 0.8333, 0.5, 0.1502], ["Si", 0.0, 0.8333, 0.1502], ["Si", 0.0, 0.3333, 0.1502], ["C", 1.0, 0.5, 0.1626], ["C", 0.1667, 0.8333, 0.1626], ["C", 0.0, 0.0, 0.1626], ["C", 0.1667, 0.3333, 0.1626], ["C", 0.3333, 0.6667, 0.1626], ["C", 0.3333, 0.1667, 0.1626], ["C", 0.5, 0.5, 0.1626], ["C", 0.6667, 0.8333, 0.1626], ["C", 0.5, 1.0, 0.1626], ["C", 0.6667, 0.3333, 0.1626], ["C", 0.8333, 0.6667, 0.1626], ["C", 0.8333, 0.1667, 0.1626], ["Si", 1.0, 0.5, 0.2003], ["Si", 0.1667, 0.8333, 0.2003], ["Si", 0.0, 0.0, 0.2003], ["Si", 0.1667, 0.3333, 0.2003], ["Si", 0.3333, 0.6667, 0.2003], ["Si", 0.3333, 0.1667, 0.2003], ["Si", 0.5, 0.5, 0.2003], ["Si", 0.6667, 0.8333, 0.2003], ["Si", 0.5, 1.0, 0.2003], ["Si", 0.6667, 0.3333, 0.2003], ["Si", 0.8333, 0.6667, 0.2003], ["Si", 0.8333, 0.1667, 0.2003], ["C", 0.1667, 0.6667, 0.2128], ["C", 0.3333, 0.0, 0.2128], ["C", 0.1667, 0.1667, 0.2128], ["C", 0.3333, 0.5, 0.2128], ["C", 0.5, 0.8333, 0.2128], ["C", 0.5, 0.3333, 0.2128], ["C", 0.6667, 0.6667, 0.2128], ["C", 0.8333, 0.0, 0.2128], ["C", 0.6667, 0.1667, 0.2128], ["C", 0.8333, 0.5, 0.2128], ["C", 0.0, 0.8333, 0.2128], ["C", 0.0, 0.3333, 0.2128], ["H", 0.1667, 0.6667, 0.2341], ["H", 0.3333, 0.0, 0.2341], ["H", 0.1667, 0.1667, 0.2341], ["H", 0.3333, 0.5, 0.2341], ["H", 0.5, 0.8333, 0.2341], ["H", 0.5, 0.3333, 0.2341], ["H", 0.6667, 0.6667, 0.2341], ["H", 0.8333, 0.0, 0.2341], ["H", 0.6667, 0.1667, 0.2341], ["H", 0.8333, 0.5, 0.2341], ["H", 0.0, 0.8333, 0.2341], ["H", 0.0, 0.3333, 0.2341], ["O", 0.4097, 0.5629, 0.6221], ["Nb", 0.2261, 0.9108, 0.8267], ["Nb", 0.4986, 0.3299, 0.9423], ["O", 0.6469, 0.3441, 0.9673], ["Nb", 0.5542, 0.376, 0.8413], ["O", 0.6527, 0.8216, 0.5788], ["O", 0.5988, 0.0832, 0.777], ["O", 0.5377, 0.5334, 0.8259], ["O", 0.1335, 0.5249, 0.6269], ["O", 0.5072, 0.6889, 0.9273], ["O", 0.3036, 0.6033, 0.6784], ["O", 0.4479, 0.2543, 0.8698], ["O", 0.8081, 0.6415, 0.5763], ["O", 0.0143, 0.2076, 0.8378], ["O", 0.0067, 0.6908, 0.9221], ["Nb", 0.0276, 0.538, 0.9309], ["O", 0.1236, 0.0022, 0.8352], ["Nb", 0.1109, 0.6715, 0.6032], ["O", 0.2009, 0.3687, 0.9701], ["O", 0.3304, 0.7827, 0.7314], ["O", 0.8654, 0.1792, 0.5789], ["Nb", 0.9087, 0.5179, 0.822], ["O", 0.6486, 0.1518, 0.8776], ["Nb", 0.667, 0.676, 0.8003], ["O", 0.4946, 0.0318, 0.578], ["O", 0.0055, 0.5213, 0.577], ["O", 0.6587, 0.8253, 0.9677], ["O", 0.4252, 0.923, 0.9101], ["O", 0.9614, 0.6737, 0.6183], ["Nb", 0.9487, 0.008, 0.8257], ["O", 0.4967, 0.9796, 0.967], ["O", 0.3513, 0.9592, 0.8555], ["O", 0.0069, 0.0188, 0.5783], ["O", 0.8082, 0.4931, 0.7388], ["O", 0.3234, 0.9965, 0.7957], ["O", 0.7076, 0.1135, 0.8305], ["Al", 0.4872, 0.1579, 0.7846], ["O", 0.5236, 0.2414, 0.8167], ["O", 0.5913, 0.8083, 0.8013], ["O", 0.8593, 0.8108, 0.808], ["O", 0.8138, 0.4163, 0.6275], ["Nb", 0.6852, 0.0151, 0.7993], ["Nb", 0.5129, 0.8747, 0.9373], ["O", 0.1733, 0.3389, 0.5777], ["Nb", 0.0477, 0.884, 0.9393], ["O", 0.2235, 0.6084, 0.9219], ["Nb", 0.6888, 0.6913, 0.9412], ["Nb", 0.8663, 0.2131, 0.8572], ["O", 0.0721, 0.352, 0.9298], ["O", 0.3469, 0.1747, 0.577], ["O", 0.8498, 0.8291, 0.9238], ["O", 0.6407, 0.6105, 0.7663], ["Nb", 0.4818, 0.1752, 0.6019], ["O", 0.2909, 0.7917, 0.6256], ["Nb", 0.298, 0.4955, 0.9415], ["Al", 0.6854, 0.4672, 0.7643], ["O", 0.8738, 0.0594, 0.7932], ["Nb", 0.3134, 0.637, 0.6419], ["O", 0.0885, 0.7097, 0.8239], ["Nb", 0.9217, 0.5058, 0.7097], ["Nb", 0.7391, 0.5143, 0.6067], ["O", 0.3547, 0.1982, 0.9677], ["Nb", 0.66, 0.7967, 0.6157], ["O", 0.5525, 0.3591, 0.6187], ["O", 0.4979, 0.1989, 0.919], ["O", 0.6664, 0.3438, 0.5778], ["O", 0.695, 0.0103, 0.927], ["O", 0.9043, 0.1702, 0.8917], ["O", 0.8325, 0.3761, 0.6814], ["O", 0.1556, 0.8409, 0.9668], ["O", 0.6163, 0.1037, 0.6712], ["O", 0.3157, 0.6397, 0.5777], ["O", 0.6249, 0.132, 0.6224], ["Nb", 0.8739, 0.2107, 0.9277], ["O", 0.0155, 0.9993, 0.9667], ["O", 0.8331, 0.9523, 0.6223], ["O", 0.1693, 0.8224, 0.5771], ["O", 0.3585, 0.3812, 0.925], ["O", 0.0447, 0.6976, 0.699], ["O", 0.7704, 0.5301, 0.7976], ["O", 0.9351, 0.4063, 0.8553], ["O", 0.8223, 0.6831, 0.9681], ["Nb", 0.2366, 0.707, 0.7029], ["O", 0.35, 0.6697, 0.9677], ["O", 0.152, 0.2106, 0.6227], ["O", 0.8403, 0.363, 0.9216], ["O", 0.49, 0.5, 0.5764], ["O", 0.9116, 0.2137, 0.6379], ["O", 0.1745, 0.0014, 0.9171], ["O", 0.9308, 0.4011, 0.8021], ["O", 0.8513, 0.1831, 0.9663], ["O", 0.535, 0.8332, 0.6396], ["O", 0.3414, 0.8689, 0.6768], ["Al", 0.335, 0.4908, 0.5904], ["O", 0.0104, 0.5175, 0.9676], ["O", 0.3697, 0.068, 0.6322], ["Nb", 0.4675, 0.0911, 0.8859], ["Nb", 0.7777, 0.2569, 0.6484], ["O", 0.0866, 0.5023, 0.7176], ["O", 0.816, 0.9451, 0.8502], ["O", 0.6455, 0.5158, 0.9258], ["O", 0.5005, 0.5113, 0.968], ["Nb", 0.9916, 0.1421, 0.6056], ["Nb", 0.4657, 0.979, 0.649], ["O", 0.6962, 0.6494, 0.6251], ["O", 0.533, 0.3008, 0.7643], ["O", 0.745, 0.4711, 0.8494]]}, "structure_after_r2scan": {"lattice_angstrom": [[9.228, 5.328, 0.0], [-9.228, 5.328, 0.0], [0.0, 0.0, 50.294]], "sites_fractional": [["Si", 0.9992, 0.5, 0.544], ["Si", 0.1655, 0.8313, 0.5444], ["Si", 0.9983, 0.9992, 0.5456], ["Si", 0.1645, 0.3324, 0.5447], ["Si", 0.3273, 0.6624, 0.5449], ["Si", 0.3318, 0.1666, 0.5442], ["Si", 0.4968, 0.4983, 0.5442], ["Si", 0.6621, 0.8303, 0.5454], ["Si", 0.4979, 0.0042, 0.5456], ["Si", 0.6669, 0.3337, 0.5447], ["Si", 0.8279, 0.6613, 0.5442], ["Si", 0.8367, 0.1678, 0.5468], ["C", 0.1651, 0.666, 0.5316], ["C", 0.3306, 0.9995, 0.5322], ["C", 0.1646, 0.1656, 0.5326], ["C", 0.3309, 0.4986, 0.5317], ["C", 0.4963, 0.8337, 0.5339], ["C", 0.4997, 0.3328, 0.5322], ["C", 0.664, 0.6661, 0.5323], ["C", 0.8304, 0.9978, 0.5334], ["C", 0.6686, 0.167, 0.5334], ["C", 0.832, 0.4982, 0.5318], ["C", 0.997, 0.8314, 0.5334], ["C", 0.9991, 0.3331, 0.5325], ["Si", 0.1665, 0.6664, 0.4946], ["Si", 0.3328, 0.9998, 0.4949], ["Si", 0.1663, 0.1665, 0.495], ["Si", 0.3326, 0.4996, 0.4947], ["Si", 0.4992, 0.8335, 0.4955], ["Si", 0.5, 0.3332, 0.4948], ["Si", 0.6662, 0.6668, 0.4948], ["Si", 0.8326, 0.9995, 0.4955], ["Si", 0.6675, 0.1668, 0.4954], ["Si", 0.8329, 0.4993, 0.4946], ["Si", 0.9993, 0.8331, 0.4952], ["Si", 0.9997, 0.3332, 0.495], ["C", 0.1667, 0.5, 0.4824], ["C", 0.3333, 0.8333, 0.4824], ["C", 0.1667, 1.0, 0.4824], ["C", 0.3333, 0.3333, 0.4824], ["C", 0.5, 0.6667, 0.4824], ["C", 0.5, 0.1667, 0.4824], ["C", 0.6667, 0.5, 0.4824], ["C", 0.8333, 0.8333, 0.4824], ["C", 0.6667, 1.0, 0.4824], ["C", 0.8333, 0.3333, 0.4824], ["C", 0.0, 0.6667, 0.4824], ["C", 0.0, 0.1667, 0.4824], ["Si", 0.1667, 0.5, 0.4448], ["Si", 0.3333, 0.8333, 0.4448], ["Si", 0.1667, 1.0, 0.4448], ["Si", 0.3333, 0.3333, 0.4448], ["Si", 0.5, 0.6667, 0.4448], ["Si", 0.5, 0.1667, 0.4448], ["Si", 0.6667, 0.5, 0.4448], ["Si", 0.8333, 0.8333, 0.4448], ["Si", 0.6667, 1.0, 0.4448], ["Si", 0.8333, 0.3333, 0.4448], ["Si", 0.0, 0.6667, 0.4448], ["Si", 0.0, 0.1667, 0.4448], ["C", 0.1667, 0.6667, 0.4322], ["C", 0.3333, 0.0, 0.4322], ["C", 0.1667, 0.1667, 0.4322], ["C", 0.3333, 0.5, 0.4322], ["C", 0.5, 0.8333, 0.4322], ["C", 0.5, 0.3333, 0.4322], ["C", 0.6667, 0.6667, 0.4322], ["C", 0.8333, 0.0, 0.4322], ["C", 0.6667, 0.1667, 0.4322], ["C", 0.8333, 0.5, 0.4322], ["C", 0.0, 0.8333, 0.4322], ["C", 0.0, 0.3333, 0.4322], ["Si", 0.1667, 0.6667, 0.3947], ["Si", 0.3333, 0.0, 0.3947], ["Si", 0.1667, 0.1667, 0.3947], ["Si", 0.3333, 0.5, 0.3947], ["Si", 0.5, 0.8333, 0.3947], ["Si", 0.5, 0.3333, 0.3947], ["Si", 0.6667, 0.6667, 0.3947], ["Si", 0.8333, 0.0, 0.3947], ["Si", 0.6667, 0.1667, 0.3947], ["Si", 0.8333, 0.5, 0.3947], ["Si", 0.0, 0.8333, 0.3947], ["Si", 0.0, 0.3333, 0.3947], ["C", 1.0, 0.5, 0.3823], ["C", 0.1667, 0.8333, 0.3823], ["C", 0.0, 0.0, 0.3823], ["C", 0.1667, 0.3333, 0.3823], ["C", 0.3333, 0.6667, 0.3823], ["C", 0.3333, 0.1667, 0.3823], ["C", 0.5, 0.5, 0.3823], ["C", 0.6667, 0.8333, 0.3823], ["C", 0.5, 1.0, 0.3823], ["C", 0.6667, 0.3333, 0.3823], ["C", 0.8333, 0.6667, 0.3823], ["C", 0.8333, 0.1667, 0.3823], ["Si", 1.0, 0.5, 0.3446], ["Si", 0.1667, 0.8333, 0.3446], ["Si", 0.0, 0.0, 0.3446], ["Si", 0.1667, 0.3333, 0.3446], ["Si", 0.3333, 0.6667, 0.3446], ["Si", 0.3333, 0.1667, 0.3446], ["Si", 0.5, 0.5, 0.3446], ["Si", 0.6667, 0.8333, 0.3446], ["Si", 0.5, 1.0, 0.3446], ["Si", 0.6667, 0.3333, 0.3446], ["Si", 0.8333, 0.6667, 0.3446], ["Si", 0.8333, 0.1667, 0.3446], ["C", 0.1667, 0.6667, 0.3321], ["C", 0.3333, 0.0, 0.3321], ["C", 0.1667, 0.1667, 0.3321], ["C", 0.3333, 0.5, 0.3321], ["C", 0.5, 0.8333, 0.3321], ["C", 0.5, 0.3333, 0.3321], ["C", 0.6667, 0.6667, 0.3321], ["C", 0.8333, 0.0, 0.3321], ["C", 0.6667, 0.1667, 0.3321], ["C", 0.8333, 0.5, 0.3321], ["C", 0.0, 0.8333, 0.3321], ["C", 0.0, 0.3333, 0.3321], ["H", 0.1667, 0.6667, 0.3108], ["H", 0.3333, 0.0, 0.3108], ["H", 0.1667, 0.1667, 0.3108], ["H", 0.3333, 0.5, 0.3108], ["H", 0.5, 0.8333, 0.3108], ["H", 0.5, 0.3333, 0.3108], ["H", 0.6667, 0.6667, 0.3108], ["H", 0.8333, 0.0, 0.3108], ["H", 0.6667, 0.1667, 0.3108], ["H", 0.8333, 0.5, 0.3108], ["H", 0.0, 0.8333, 0.3108], ["H", 0.0, 0.3333, 0.3108], ["Si", 0.0018, 0.5008, 0.0007], ["Si", 0.1657, 0.8332, 0.9996], ["Si", 0.0036, 0.9991, 0.9986], ["Si", 0.1713, 0.3376, 0.0012], ["Si", 0.3376, 0.6677, 0.0002], ["Si", 0.3368, 0.1703, 0.9999], ["Si", 0.5, 0.5003, 0.0009], ["Si", 0.6668, 0.8307, 0.0003], ["Si", 0.5003, 0.997, 0.0002], ["Si", 0.6649, 0.3333, 0.0001], ["Si", 0.8328, 0.6679, 0.0008], ["Si", 0.8333, 0.1662, 0.9984], ["C", 0.1692, 0.6679, 0.0119], ["C", 0.3339, 0.0005, 0.0116], ["C", 0.1678, 0.1674, 0.0117], ["C", 0.3359, 0.5025, 0.0136], ["C", 0.502, 0.8331, 0.0131], ["C", 0.501, 0.3347, 0.0132], ["C", 0.6667, 0.6658, 0.0132], ["C", 0.8357, 0.0003, 0.0109], ["C", 0.6673, 0.1666, 0.0116], ["C", 0.8341, 0.5001, 0.0119], ["C", 0.0007, 0.8333, 0.0126], ["C", 0.0002, 0.3328, 0.0119], ["Si", 0.1673, 0.6671, 0.0499], ["Si", 0.3333, 0.0001, 0.0497], ["Si", 0.1667, 0.1664, 0.0497], ["Si", 0.3342, 0.5008, 0.0505], ["Si", 0.5003, 0.833, 0.0503], ["Si", 0.5, 0.3335, 0.0503], ["Si", 0.6664, 0.6664, 0.0504], ["Si", 0.834, 0.0001, 0.0494], ["Si", 0.6667, 0.1665, 0.0497], ["Si", 0.8333, 0.4999, 0.0499], ["Si", 0.0, 0.8336, 0.05], ["Si", 0.9997, 0.3329, 0.0499], ["C", 0.1667, 0.5, 0.0625], ["C", 0.3333, 0.8333, 0.0625], ["C", 0.1667, 1.0, 0.0625], ["C", 0.3333, 0.3333, 0.0625], ["C", 0.5, 0.6667, 0.0625], ["C", 0.5, 0.1667, 0.0625], ["C", 0.6667, 0.5, 0.0625], ["C", 0.8333, 0.8333, 0.0625], ["C", 0.6667, 1.0, 0.0625], ["C", 0.8333, 0.3333, 0.0625], ["C", 0.0, 0.6667, 0.0625], ["C", 0.0, 0.1667, 0.0625], ["Si", 0.1667, 0.5, 0.1001], ["Si", 0.3333, 0.8333, 0.1001], ["Si", 0.1667, 1.0, 0.1001], ["Si", 0.3333, 0.3333, 0.1001], ["Si", 0.5, 0.6667, 0.1001], ["Si", 0.5, 0.1667, 0.1001], ["Si", 0.6667, 0.5, 0.1001], ["Si", 0.8333, 0.8333, 0.1001], ["Si", 0.6667, 1.0, 0.1001], ["Si", 0.8333, 0.3333, 0.1001], ["Si", 0.0, 0.6667, 0.1001], ["Si", 0.0, 0.1667, 0.1001], ["C", 0.1667, 0.6667, 0.1127], ["C", 0.3333, 0.0, 0.1127], ["C", 0.1667, 0.1667, 0.1127], ["C", 0.3333, 0.5, 0.1127], ["C", 0.5, 0.8333, 0.1127], ["C", 0.5, 0.3333, 0.1127], ["C", 0.6667, 0.6667, 0.1127], ["C", 0.8333, 0.0, 0.1127], ["C", 0.6667, 0.1667, 0.1127], ["C", 0.8333, 0.5, 0.1127], ["C", 0.0, 0.8333, 0.1127], ["C", 0.0, 0.3333, 0.1127], ["Si", 0.1667, 0.6667, 0.1502], ["Si", 0.3333, 0.0, 0.1502], ["Si", 0.1667, 0.1667, 0.1502], ["Si", 0.3333, 0.5, 0.1502], ["Si", 0.5, 0.8333, 0.1502], ["Si", 0.5, 0.3333, 0.1502], ["Si", 0.6667, 0.6667, 0.1502], ["Si", 0.8333, 0.0, 0.1502], ["Si", 0.6667, 0.1667, 0.1502], ["Si", 0.8333, 0.5, 0.1502], ["Si", 0.0, 0.8333, 0.1502], ["Si", 0.0, 0.3333, 0.1502], ["C", 1.0, 0.5, 0.1626], ["C", 0.1667, 0.8333, 0.1626], ["C", 0.0, 0.0, 0.1626], ["C", 0.1667, 0.3333, 0.1626], ["C", 0.3333, 0.6667, 0.1626], ["C", 0.3333, 0.1667, 0.1626], ["C", 0.5, 0.5, 0.1626], ["C", 0.6667, 0.8333, 0.1626], ["C", 0.5, 1.0, 0.1626], ["C", 0.6667, 0.3333, 0.1626], ["C", 0.8333, 0.6667, 0.1626], ["C", 0.8333, 0.1667, 0.1626], ["Si", 1.0, 0.5, 0.2003], ["Si", 0.1667, 0.8333, 0.2003], ["Si", 0.0, 0.0, 0.2003], ["Si", 0.1667, 0.3333, 0.2003], ["Si", 0.3333, 0.6667, 0.2003], ["Si", 0.3333, 0.1667, 0.2003], ["Si", 0.5, 0.5, 0.2003], ["Si", 0.6667, 0.8333, 0.2003], ["Si", 0.5, 1.0, 0.2003], ["Si", 0.6667, 0.3333, 0.2003], ["Si", 0.8333, 0.6667, 0.2003], ["Si", 0.8333, 0.1667, 0.2003], ["C", 0.1667, 0.6667, 0.2128], ["C", 0.3333, 0.0, 0.2128], ["C", 0.1667, 0.1667, 0.2128], ["C", 0.3333, 0.5, 0.2128], ["C", 0.5, 0.8333, 0.2128], ["C", 0.5, 0.3333, 0.2128], ["C", 0.6667, 0.6667, 0.2128], ["C", 0.8333, 0.0, 0.2128], ["C", 0.6667, 0.1667, 0.2128], ["C", 0.8333, 0.5, 0.2128], ["C", 0.0, 0.8333, 0.2128], ["C", 0.0, 0.3333, 0.2128], ["H", 0.1667, 0.6667, 0.2341], ["H", 0.3333, 0.0, 0.2341], ["H", 0.1667, 0.1667, 0.2341], ["H", 0.3333, 0.5, 0.2341], ["H", 0.5, 0.8333, 0.2341], ["H", 0.5, 0.3333, 0.2341], ["H", 0.6667, 0.6667, 0.2341], ["H", 0.8333, 0.0, 0.2341], ["H", 0.6667, 0.1667, 0.2341], ["H", 0.8333, 0.5, 0.2341], ["H", 0.0, 0.8333, 0.2341], ["H", 0.0, 0.3333, 0.2341], ["O", 0.4135, 0.5708, 0.6216], ["Nb", 0.1497, 0.8399, 0.8315], ["Nb", 0.503, 0.3122, 0.9423], ["O", 0.6495, 0.3337, 0.9676], ["Nb", 0.4954, 0.2957, 0.8431], ["O", 0.6465, 0.8148, 0.5786], ["O", 0.5119, 0.9799, 0.7757], ["O", 0.4379, 0.4088, 0.8218], ["O", 0.1402, 0.5198, 0.6256], ["O", 0.5035, 0.6672, 0.9278], ["O", 0.2737, 0.5499, 0.6776], ["O", 0.3775, 0.1806, 0.8716], ["O", 0.8053, 0.6342, 0.5763], ["O", 0.8936, 0.1074, 0.8311], ["O", 0.0116, 0.6769, 0.9233], ["Nb", 0.0171, 0.5154, 0.9311], ["O", 0.0334, 0.9235, 0.8338], ["Nb", 0.1131, 0.6645, 0.6021], ["O", 0.1949, 0.3655, 0.9691], ["O", 0.3306, 0.7345, 0.7298], ["O", 0.8616, 0.1735, 0.5788], ["Nb", 0.8484, 0.4447, 0.8207], ["O", 0.5535, 0.0565, 0.8755], ["Nb", 0.5687, 0.5639, 0.7995], ["O", 0.4937, 0.0297, 0.5776], ["O", 0.002, 0.5137, 0.5766], ["O", 0.6559, 0.8115, 0.9678], ["O", 0.3823, 0.8743, 0.9159], ["O", 0.9581, 0.6561, 0.6184], ["Nb", 0.8472, 0.9096, 0.8284], ["O", 0.497, 0.9748, 0.9679], ["O", 0.2517, 0.8835, 0.8631], ["O", 0.0046, 0.0125, 0.578], ["O", 0.7724, 0.4291, 0.7401], ["O", 0.266, 0.9286, 0.8026], ["O", 0.589, 0.9602, 0.8296], ["Al", 0.4336, 0.0801, 0.7884], ["O", 0.4997, 0.1666, 0.8199], ["O", 0.4765, 0.6773, 0.7977], ["O", 0.7402, 0.7049, 0.8158], ["O", 0.808, 0.3968, 0.6279], ["Nb", 0.5766, 0.8853, 0.7965], ["Nb", 0.4972, 0.8497, 0.9407], ["O", 0.1713, 0.3373, 0.5776], ["Nb", 0.0513, 0.8724, 0.9398], ["O", 0.2054, 0.5517, 0.9212], ["Nb", 0.6914, 0.681, 0.9413], ["Nb", 0.749, 0.0961, 0.8558], ["O", 0.0416, 0.274, 0.9269], ["O", 0.3449, 0.1723, 0.5771], ["O", 0.8553, 0.8159, 0.9235], ["O", 0.5765, 0.5196, 0.7649], ["Nb", 0.477, 0.1678, 0.6014], ["O", 0.2886, 0.7863, 0.6238], ["Nb", 0.3132, 0.483, 0.9415], ["Al", 0.6346, 0.3861, 0.7636], ["O", 0.7657, 0.9333, 0.7922], ["Nb", 0.3116, 0.6348, 0.6434], ["O", 0.0191, 0.6405, 0.8284], ["Nb", 0.9067, 0.4664, 0.7126], ["Nb", 0.7429, 0.5072, 0.6065], ["O", 0.3545, 0.189, 0.9674], ["Nb", 0.6512, 0.7812, 0.615], ["O", 0.5541, 0.3497, 0.619], ["O", 0.4904, 0.1755, 0.9192], ["O", 0.6651, 0.3377, 0.5778], ["O", 0.6741, 0.9744, 0.9269], ["O", 0.8383, 0.1341, 0.8886], ["O", 0.8273, 0.3537, 0.6826], ["O", 0.1549, 0.8322, 0.967], ["O", 0.5925, 0.0897, 0.6719], ["O", 0.3078, 0.6362, 0.5773], ["O", 0.6134, 0.1096, 0.6227], ["Nb", 0.8508, 0.1794, 0.927], ["O", 0.0192, 0.9909, 0.966], ["O", 0.8263, 0.9364, 0.6213], ["O", 0.1655, 0.817, 0.5768], ["O", 0.3604, 0.3609, 0.9246], ["O", 0.0319, 0.6591, 0.7024], ["O", 0.7081, 0.4495, 0.7973], ["O", 0.7994, 0.2823, 0.8458], ["O", 0.8244, 0.6763, 0.9682], ["Nb", 0.2223, 0.6598, 0.7026], ["O", 0.3515, 0.6687, 0.9673], ["O", 0.1414, 0.2015, 0.6223], ["O", 0.838, 0.3513, 0.9212], ["O", 0.4835, 0.4973, 0.5764], ["O", 0.8961, 0.1917, 0.6385], ["O", 0.1867, 0.979, 0.9161], ["O", 0.9188, 0.3802, 0.7977], ["O", 0.8298, 0.1687, 0.9659], ["O", 0.5336, 0.8271, 0.6392], ["O", 0.3267, 0.8077, 0.6732], ["Al", 0.3297, 0.4903, 0.5907], ["O", 0.0064, 0.5042, 0.9676], ["O", 0.3619, 0.0571, 0.6315], ["Nb", 0.3869, 0.0242, 0.8909], ["Nb", 0.7659, 0.2384, 0.6488], ["O", 0.07, 0.4588, 0.7196], ["O", 0.7485, 0.8817, 0.8583], ["O", 0.6479, 0.5038, 0.9268], ["O", 0.4969, 0.4999, 0.9678], ["Nb", 0.9817, 0.1293, 0.6049], ["Nb", 0.4556, 0.9661, 0.648], ["O", 0.6931, 0.636, 0.6245], ["O", 0.4832, 0.2193, 0.7668], ["O", 0.6754, 0.4283, 0.8518]]}, "definitions": "The barrier for holes is the channel's valence edge less the insulator's, and that for electrons is the insulator's conduction edge less the channel's. By our own rule, the glass's valence edge passes over one filled level for every 20 anions, which in oxides usually puts it 0.2 to 0.7 eV under the highest, and with nitrogen can put it further. Its conduction edge passes over up to as many empty levels that are spread over fewer than ten atoms.", "run_times": ["r²SCAN and HSE06 on the channel's crystal (8 atoms): 8 s on 16 vCPUs (Intel Xeon).", "melt, quench and vibrations of the glass with PET-MAD, 6 runs (102 atoms): 1,402 to 2,180 s each on 4 vCPUs (AMD EPYC).", "r²SCAN relaxation of the glass in the DFT code, 6 runs (102 atoms): 174 to 1,583 s each on 16 vCPUs (AMD EPYC, Intel Xeon).", "levels of the glass in the DFT code, once with HSE06 and twice with dielectric-dependent PBE0, 6 runs (102 atoms): 289 to 652 s each on 16 vCPUs (AMD EPYC, Intel Xeon).", "melt and quench of the insulator on the channel with PET-MAD, 10 runs (275 atoms): 995 to 2,035 s each on 16 vCPUs (AMD EPYC).", "r²SCAN relaxation of the stack in the DFT code, 10 runs (371 atoms): 245 to 726 s each on 16 vCPUs (AMD EPYC, Intel Xeon)."]}